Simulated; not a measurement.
{"property": "capture of carriers at a defect's level", "host": "β-Ga₂O₃", "formula": "Ga2O3", "space_group": "C2/m", "defect": "an interstitial C", "symbol": "C_i", "level": "(+1/0)", "method": "Every value is calculated by DFT, and not measured, in our plane-wave PAW DFT code. Each is under its method's name: the screened hybrid HSE06; DD-r²SCAN, which is r²SCAN with a share of 1/ε∞ = 0.265 of unscreened exact exchange; the middle-range hybrid HISS; or plain r²SCAN, whose gap is too narrow. The cell has 170 sites, on r²SCAN's lattice, with one mean-value k-point and smooth cutoffs centred on 510 eV (HSE06 and HISS) and 540 eV (DD-r²SCAN and r²SCAN). Each charge's start came from a search of many sites, shapes and spins in r²SCAN and HSE06. HSE06 relaxed those starts. To find two states that a downhill path joins, one charge's structure is then given the other charge and relaxed. Each method relaxed both states at those spins, and followed each along the line through the minima, with closed shells kept unpolarised. Lower electronic states were searched for at both minima's structures, and not at the other points. The points take a looser SCF tolerance than the default, which moved a test's energy by under 0.2 meV. Where the carrier leaves its orbital on the defect, the difference of the two curves is extended as a straight line. Levels have Kumagai and Oba's correction (Phys. Rev. B 89, 195205), and count from that method's own band edges. The ions beyond the cell are added, as a second vibration that a point charge displaces, to the relaxation energies, Huang–Rhys factors, light, barriers and cross-sections. Cross-sections follow Alkauskas, Yan and Van de Walle (Phys. Rev. B 90, 075202), on each method's anharmonic curves. All take HSE06's electron–phonon coupling with the bands within 26 meV of the edge, uncorrected for the cell's charge, and a point charge's Sommerfeld factor at HSE06's harmonic mean mass. That analysis is by our own code. There is no spin–orbit coupling, dispersion term, vibrational entropy or narrowing of the gap by vibrations.", "lab_check": {"result": "This kind missed most of the marks that were set before it was compared with measurements. Only its levels passed. The figures are HSE06's, mostly for Si, Ge and GaN, and no gate oxide or silicon nitride was checked.", "levels": "Passed in HSE06 and DD-r²SCAN, and missed in the other two. 55 of 57 were found, and missed by 0.13 eV on average (10% of the gap), and by up to 0.67. DD-r²SCAN's missed by 0.13, HISS's by 0.18 and r²SCAN's by 0.28. Differences within a host missed by 0.14 eV, which is 90% of their mean size, though those over 0.2 eV had the right sign in 93% of pairs. The only three in oxides (Ga₂O₃ and ZnO) were all about 0.4 eV too shallow (34 to 71% of their depth). HSE06's gaps of GaN and AlN are 8% too narrow, and the other hybrids' 5 to 16% too wide. Oxides' gaps may be further off.", "relaxation_energies": "Missed. 20 were too large by 0.17 eV on average (53% of the measured mean), as an offset and not a factor, and the other hybrids' were larger still. In GaN about 0.07 eV of that comes from how the measured ones are defined. Changes within a host were good to 28%, and those over 0.1 eV had the right sign in 96% of pairs. Ten phonon energies were 37% too low, largely as they leave out the ions beyond the cell.", "light": "Missed. All 16 energies were too low, by 0.45 eV on average (17%; DD-r²SCAN's missed by 12% and HISS's by 11%) and by up to 1.3 in ZnO, though changes over 0.2 eV within a host all had the right sign. Ten widths in GaN were within 11% on average, but their order was unreliable.", "cross_sections": "Missed badly. 30 of 44 got a value. The 16 that release under three times their relaxation energy were off by a median factor of 10, and by up to 10⁵. The other 14 were off by a median factor of about 6,000, and by up to 10¹⁰ or more, nearly all too low, as were all 7 at attractive centres.", "barriers": "Missed. The cross-sections' own had a value for only 11, which missed by 0.02 eV on average, or as much as their size. Of the 16 classical barriers on the curves, 8 were under 0.1 eV, and the rest were 0.12 to 2.3 eV. So a high barrier or a small cross-section here doesn't show that the real capture is slow."}, "known_error": "A random sample, of 69 levels of 25 defects, was repeated in HSE06 in a cell about twice as large, at one k-point. In gaps over 2 eV the levels moved by 0.3% of the gap on average, the relaxation energies by 1.5% of their mean and the barriers by 5% of theirs. In narrower gaps those were 1.3%, 7% and 27%, the last mostly in a few cases. Cross-sections typically moved under twofold, but at worst by over 10⁵ (in Ge). By the later, fuller set of those repeats, about one in nine distances between the minima, and one in seven Huang–Rhys factors, moved by 10% or more. Searching 26 crossings in all coordinates changed their barriers by about 20% of their mean, and lowered 5 by over 0.1 eV. In a small cell, VASP's HSE06 repeated 172 sums of the two relaxation energies to 0.3% of their mean in the wider gaps, and to 0.5% in the narrower. In one more it ended in another electronic state, and was 55% higher. A barrier that rests on an extended curve is rough. Searching 47 defects again, with three times the random moves, found a state that was over 0.1 eV lower at 5 of their 154 stable charges (3%), all in oxides.", "definitions": "Q is the mass-weighted distance along the straight line from the higher charge's minimum (x = 0) to the lower's (x = 1). A charge's relaxation energy is its energy at the other's structure above its own minimum. Its phonon energy is from the cell's curvature along Q about that minimum, and its Huang–Rhys factor counts the phonons in its relaxation. A barrier on the curves is the least classical energy at which the two states meet, with the carrier at its band's edge. Tunnelling or a crossing off the line can make a real activation energy far lower, and a repulsive centre's field adds to it. Marcus's is (released − λ)²/4λ, for the mean relaxation energy λ, where the two are within twofold. A capture is inverted if it releases more than the final charge's relaxation energy. Light's energies are vertical ones, between the level and that band's edge. They're given where they lie in the gap and both charges keep the carrier on the defect, and don't show that it glows. A width is at half height, for a Gaussian. It takes one vibration along the line for all those in the cell, and so is narrower than they would give wherever soft and stiff ones both take part. A cross-section is for direct capture by many phonons alone, into one final structure, and is the coefficient over √(3kT/m), with the density-of-states mass. It leaves out capture through excited or hydrogen-like states, other vibrations, Auger capture and light, so a real one can be far larger. The carrier is taken to be in its band, though many oxides trap holes by themselves. A host's atom between the sites, with an empty site beside it, has sometimes just swung aside by about 1 Å, with its bonds whole. A small v is a vacancy.", "notes_with_values_in_HSE06_unless_they_name_another_method": ["In this host HSE06 traps a hole with no defect, about 0.24 eV from its band's edge. So a defect binds one only by as much as its level is deeper than that."], "band_gap_eV": {"HSE06": 4.21, "DD-r²SCAN": 5.54, "HISS": 5.39, "r²SCAN": 3.02}, "level_above_valence_band_eV": {"HSE06": 2.84, "DD-r²SCAN": 3.58, "HISS": 3.42, "r²SCAN": 2.06}, "distance_between_the_minima_u½Å": {"HSE06": 2.34, "DD-r²SCAN": 2.39, "HISS": 2.42, "r²SCAN": 2.22}, "longest_move_of_an_atom_Å": {"HSE06": 0.18, "DD-r²SCAN": 0.19, "HISS": 0.19, "r²SCAN": 0.17}, "part_of_each_relaxation_energy_from_ions_beyond_the_cell_eV": 0.3, "states": [{"charge": 1, "net_spin_μB": 1, "structure_in_HSE06": "One C lies 0.56 Å from a 3-fold site of O, with 1 O at 1.18 Å and 2 Ga at 2.09 to 2.11 Å. Of the host's other atoms, these have drawn apart: Ga–O from 1.83 to 2.58 Å and Ga–O from 1.94 to 2.87 Å.", "relaxation_energy_eV": {"HSE06": 1.22, "DD-r²SCAN": 1.3, "HISS": 1.35, "r²SCAN": 1.09}, "phonon_energy_meV": {"HSE06": 37, "DD-r²SCAN": 38, "HISS": 38, "r²SCAN": 36}, "Huang_Rhys_factor": {"HSE06": 29.0, "DD-r²SCAN": 30.0, "HISS": 31.0, "r²SCAN": 26.0}}, {"charge": 0, "net_spin_μB": 0, "structure_in_HSE06": "One C lies 0.50 Å from a 3-fold site of O, with 1 O at 1.25 Å and 2 Ga at 1.94 to 1.98 Å. Of the host's other atoms, these have drawn apart: Ga–O from 1.83 to 2.48 Å and Ga–O from 1.94 to 2.83 Å.", "relaxation_energy_eV": {"HSE06": 1.32, "DD-r²SCAN": 1.41, "HISS": 1.46, "r²SCAN": 1.16}, "phonon_energy_meV": {"HSE06": 41, "DD-r²SCAN": 42, "HISS": 43, "r²SCAN": 41}, "Huang_Rhys_factor": {"HSE06": 28.0, "DD-r²SCAN": 30.0, "HISS": 31.0, "r²SCAN": 25.0}}], "electron_capture": {"reaction": "C_i(+1) + e⁻ → C_i(0)", "centre": "attractive", "energy_released_eV": {"HSE06": 1.36, "DD-r²SCAN": 1.96, "HISS": 1.97, "r²SCAN": 0.96}, "barrier_on_the_curves_eV": {"HSE06": 0.0, "DD-r²SCAN": 0.05, "HISS": 0.04, "r²SCAN": 0.01}, "Marcus's_barrier_eV": {"HSE06": 0.0, "DD-r²SCAN": 0.07, "HISS": 0.06, "r²SCAN": 0.01}, "emitted_light_eV": {"DD-r²SCAN": 0.55, "HISS": 0.51}, "absorbed_light_that_frees_the_carrier_eV": {"HSE06": 2.59, "DD-r²SCAN": 3.26, "HISS": 3.32, "r²SCAN": 2.05}, "doubts_on_the_cross_section": "The coupling along the line is very weak, as it is where symmetry forbids it, so other vibrations, or a band just past the edge, may carry the capture. An attractive centre often captures much faster through its hydrogen-like states.", "direct_multiphonon_cross_section_at_300_K_cm²": {"HSE06": 2.2e-16, "DD-r²SCAN": 6.1e-17, "HISS": 7.7e-17, "r²SCAN": 1.4e-16}, "its_range_among_the_hybrids_in_decades": 0.6, "in_HSE06": {"coupling_eV_per_u½Å": 0.0022, "coupling_taken_at": "C_i(0)", "Sommerfeld_factor_at_300_K": 7.7, "coefficient_at_300_K_cm³_per_s": 4.8e-09, "cross_section_cm²": {"150 K": 4.9e-16, "450 K": 1.3e-16}, "its_activation_energy_near_300_K_eV": -0.03}}, "hole_capture": {"reaction": "C_i(0) + h⁺ → C_i(+1)", "centre": "neutral", "energy_released_eV": {"HSE06": 2.84, "DD-r²SCAN": 3.58, "HISS": 3.42, "r²SCAN": 2.06}, "barrier_rests_on_an_extended_curve_in": "r²SCAN", "barrier_on_the_curves_eV": {"HSE06": 0.69, "DD-r²SCAN": 1.33, "HISS": 1.02, "r²SCAN": 0.27}, "Marcus's_barrier_eV": {"HSE06": 0.49, "DD-r²SCAN": 0.92, "HISS": 0.72, "r²SCAN": 0.19}, "emitted_light_eV": {"HSE06": 1.62, "DD-r²SCAN": 2.29, "HISS": 2.07, "r²SCAN": 0.97}, "its_width_at_0_K_eV": {"HSE06": 0.56, "DD-r²SCAN": 0.58, "HISS": 0.59, "r²SCAN": 0.53}, "absorbed_light_that_frees_the_carrier_eV": {"HSE06": 4.16, "DD-r²SCAN": 4.99, "HISS": 4.88}, "direct_multiphonon_cross_section_at_300_K_cm²": {"HSE06": 2e-21, "DD-r²SCAN": "under 1e-24", "HISS": 5.2e-24, "r²SCAN": 4.6e-18}, "in_HSE06": {"coupling_eV_per_u½Å": 0.0083, "coupling_taken_at": "C_i(+1)", "Sommerfeld_factor_at_300_K": 1.0, "coefficient_at_300_K_cm³_per_s": 1.2e-14, "cross_section_cm²": {"150 K": 4.2e-22, "450 K": 1.3e-20}, "its_activation_energy_near_300_K_eV": 0.1}}, "agreement_between_methods": {"the_level_lies": {"in the gap's upper half": "HSE06, DD-r²SCAN, HISS and r²SCAN"}, "the_lower_barrier_on_the_curves_is": {"the electron's": "HSE06, DD-r²SCAN, HISS and r²SCAN"}, "the_electron's_capture_is": {"inverted": "HSE06, DD-r²SCAN and HISS", "not inverted": "r²SCAN"}, "the_hole's_capture_is": {"inverted": "HSE06, DD-r²SCAN, HISS and r²SCAN"}, "range_of_λ_among_the_hybrids_as_percent_of_its_mean": 10}, "atoms_in_HSE06": {"orbital_that_takes_the_carrier": "By Löwdin's projections at x = 0.5 and one k-point, which can make like atoms differ, it has 35% on C1 (mostly p), 25% on O1 (mostly p), 8% on Ga2 (mostly s) and 7% on Ga1 (mostly p), and 1% on the half of the atoms that is furthest from the defect.", "bonds_and_near_distances_that_change_most_Å_from_+1_to_0": ["Ga3–O1 2.079 → 1.916", "Ga1–C1 2.091 → 1.942", "Ga2–C1 2.112 → 1.979", "Ga2–O4 2.152 → 2.247", "O1–C1 1.182 → 1.245", "O3–Ga4 2.088 → 2.037"], "columns": "atom | place at x = 0, in Å from the defect's middle | move to x = 1, in Å | moments at x = 0 and 1, in μB | Bader charges likewise", "nearest_atoms": ["C1 | 0.00 0.00 0.00 | -0.07 -0.03 0.06 | 0.33 0.00 | 0.60 0.23", "O1 | 0.43 -1.07 0.24 | -0.09 -0.10 0.06 | 0.27 0.00 | -1.23 -1.27", "Ga1 | -0.74 -0.30 -1.93 | 0.08 0.05 0.15 | 0.10 0.00 | 1.89 1.82", "Ga2 | -0.46 1.28 1.61 | 0.03 -0.04 -0.08 | 0.09 0.00 | 1.96 1.88", "O2 | -1.64 1.25 -1.82 | -0.01 0.03 -0.10 | 0.04 0.00 | -1.31 -1.33", "Ga3 | -0.46 -2.15 1.78 | 0.03 0.02 -0.01 | 0.01 0.00 | 2.05 2.05", "O3 | 1.46 1.10 2.20 | 0.04 0.01 0.04 | 0.03 0.00 | -1.34 -1.35", "O4 | -0.57 -0.46 2.87 | 0.02 -0.04 0.07 | 0.01 0.00 | -1.34 -1.34", "Ga4 | 1.32 2.63 3.62 | 0.00 -0.02 -0.01 | 0.00 0.00 | 2.05 2.05"]}, "curves_in_HSE06": {"columns": "x | Q in u½Å | the cell's energy in eV above its own minimum, of C_i(+1) | of C_i(0). Brackets mark a point that the curve leaves out, as one charge's electrons are changing their state there or before it, and a dash one that wasn't obtained.", "points": ["-1.77 | -4.15 | 2.411 | –", "-1.28 | -3.00 | 1.391 | (3.472)", "-0.83 | -1.95 | 0.594 | (2.714)", "-0.39 | -0.92 | 0.136 | (1.841)", "0.00 | 0.00 | 0.000 | 1.022", "0.25 | 0.59 | 0.056 | 0.591", "0.50 | 1.17 | 0.227 | 0.270", "0.75 | 1.76 | 0.515 | 0.069", "1.00 | 2.34 | 0.925 | 0.000", "1.36 | 3.18 | 1.731 | 0.150", "1.71 | 4.01 | 2.785 | 0.612", "2.07 | 4.84 | 4.081 | 1.412", "2.43 | 5.69 | (5.483) | 2.613"]}, "repeats": {"HSE06_in_80_sites_at_one_k_point": {"level_above_valence_band_eV": 2.89, "distance_u½Å": 2.29, "relaxation_energies_eV": [1.24, 1.35], "barriers_eV": {"electron": 0.0, "hole": 0.69}, "sum_of_that_cell's_own_two_relaxation_energies_at_those_structures_eV": {"HSE06 in our DFT code": 1.823, "HSE06 in VASP 6.6.1, at 600 eV": 1.823, "the RPA on HSE06's orbitals, in our DFT code, for which one k-point is rough, above all in a narrow gap": 1.889}}, "HSE06_in_340_sites_at_one_k_point": {"level_above_valence_band_eV": 2.86, "distance_u½Å": 2.37, "relaxation_energies_eV": [1.22, 1.33], "barriers_eV": {"electron": 0.0, "hole": 0.72}, "cross_sections_at_300_K_cm²": {"electron": 1.1e-16, "hole": 6.1e-22}}, "electron's_barrier_in_HSE06_by_a_search_in_all_coordinates_eV": "0.00, by extrapolation", "hole's_barrier_in_HSE06_by_a_search_in_all_coordinates_eV": "0.63, by extrapolation"}, "host_crystal": {"primitive_cell_Å": ["0.0000 3.0398 0.0000", "-1.3888 0.0000 5.6410", "6.1283 -1.5199 0.0022"], "supercell_matrix": [[-2, -2, -1], [-4, 1, 0], [1, -1, -2]], "nearest_image_Å": 12.6, "means_over_directions_in_r²SCAN": {"optical_permittivity": 3.78, "static_permittivity": 11.0, "mean_longitudinal_optical_phonon_meV": 80}, "masses_of_one_band_and_valley_in_HSE06": {"electron": {"density_of_states": 0.27, "harmonic_mean": 0.27}, "hole": {"density_of_states": 3.7, "harmonic_mean": 3.6}}}, "notes_on_the_results": {"notes_with_values_in_HSE06_unless_they_name_another_method": ["This C_i(+1) lies 0.21 eV above the lowest that was found at that charge, and so is metastable. The level between the two charges' lowest states is at 3.06 eV from the valence band's edge.", "C_i(+1) is never the lowest charge (a negative U), by at least 0.35 eV: +2 and 0 are equal at 3.41 eV from the valence band's edge."]}, "run_times": ["HSE06 relaxation and search for lower electronic states in our DFT code, 4 runs (171 atoms): 24 to 33 s each on one H200.", "HSE06 in our DFT code: both charges' relaxations, the points of both curves, and the searches for lower electronic states, 3 runs (81 to 341 atoms): 100 to 586 s each on one H200.", "HSE06 relaxation of the perfect supercell, and band edges in the primitive cell, in our DFT code, 3 runs (80 to 340 atoms): 13 to 27 s each on one H200.", "HSE06 electron–phonon couplings with the band edges in our DFT code, 2 runs (171 to 341 atoms): 164 to 776 s each on one H200.", "DD-r²SCAN in our DFT code: both charges' relaxations, the points of both curves, and the searches for lower electronic states (171 atoms): 275 s on one H200.", "DD-r²SCAN relaxation of the perfect supercell, and band edges in the primitive cell, in our DFT code (170 atoms): 17 s on one H200.", "HISS in our DFT code: both charges' relaxations, the points of both curves, and the searches for lower electronic states (171 atoms): 292 s on one H200.", "HISS relaxation of the perfect supercell, and band edges in the primitive cell, in our DFT code (170 atoms): 51 s on one H200.", "r²SCAN in our DFT code: both charges' relaxations, the points of both curves, and the searches for lower electronic states (171 atoms): 873 s on 32 vCPUs (AMD EPYC).", "r²SCAN relaxation of the perfect supercell, and band edges in the primitive cell, in our DFT code (170 atoms): 20 s on 32 vCPUs (AMD EPYC).", "HSE06 search for the two states' crossing in all coordinates, in our DFT code, 2 runs (171 atoms): 144 to 267 s each on one H200.", "two points in the RPA on HSE06's orbitals in our DFT code, in the small cell, 2 runs (81 atoms): 127 to 181 s each on one H200."]}